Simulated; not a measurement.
{"formula": "Ti2Ni2Ir2GaAl", "space_group": "P-4m2", "property": "optical response and colour of a metal", "method": {"name": "r²SCAN", "program": "dft", "known_error": "In our tests on 21 metals, its reflectance near 633 nm missed the measured one by 4 percentage points in the median, but by 19 to 28 in copper, TiN and AuAl₂, and in an earlier test by 38 in VN."}, "notes": ["The spectrum is that of independent particles, without local fields or spin–orbit coupling. The free electrons' damping isn't calculated, but taken as 0.1 eV. The transitions between bands are smeared by 0.1 eV, and their lifetimes, which would smooth peaks and dips, are left out.", "A reflectance is a flat surface's at normal incidence, and the colour is that of its mirror reflection in daylight. They and ε are means over polarisations. The film is free-standing and has that mean ε, and the sunlight is AM1.5G. The sphere is far smaller than the wavelength, and a value for a range is a mean over photon energy. The dip is the lowest clear local minimum from 390 to 750 nm, and its place is only rough.", "The lowest plasmon is taken as the first energy at which ε₁ rises through zero with an ε₂ under 2, or under 5 if that zero is sharp. The strongest peak of energy loss can lie far higher. Over 8 eV ε₁ often grazes zero, so the plasmon can be many eV wide, and another zero could have counted. Its energy hasn't been tested against measurement."], "caution": "The crystal's structure or ground state is in some doubt; see the notes after the results.", "values": {"unscreened_plasma_energy_of_free_electrons_eV": 2.02, "least_unscreened_plasma_energy_over_polarisations_eV": 1.86, "polarisation_of_plasmon_and_onset": "along c", "lowest_plasmon_eV": 19.69, "interband_onset_eV": null, "reflectance_percent": {"450 nm": 52, "550 nm": 54, "633 nm": 53, "650 nm": 54}, "permittivity_at_633_nm": {"ε1": 9.4, "ε2": 25}, "dip_in_reflectance": {"wavelength_nm": 410, "reflectance_percent": 49}, "interband_ε2": {"0.5 eV": 34, "0.75 eV": 26, "1 eV": 26, "1.25 eV": 29, "1.5 eV": 33, "2 eV": 25, "3 eV": 18, "5 eV": 9.8}, "colour_CIELAB": {"L*": 79, "a*": -3, "b*": 2, "C*": 4}, "sunlight_absorbed_by_an_opaque_piece_percent": 45, "daylight_through_a_10_nm_film_percent": 16, "width_of_hyperbolic_range_eV": 0.0, "absorption_of_a_small_sphere_in_water_um2_per_um3": {"400 to 700 nm": 10, "700 to 1350 nm": 2.9}, "mean_interband_ε2_from_800_to_2500_nm": 29}, "structure": {"cell": {"a": 3.921, "c": 7.002}, "sites": [["Ti", "1a", 0, 0, 0], ["Ti", "1c", 0.5, 0.5, 0.5], ["Ni", "2g", 0, 0.5, 0.2487], ["Ir", "2g", 0, 0.5, 0.7465], ["Ga", "1b", 0.5, 0.5, 0], ["Al", "1d", 0, 0, 0.5]], "relaxed_in": "r²SCAN", "starting_structure": "a calculated one from the Open Quantum Materials Database"}, "ground_state": {"method": "r²SCAN", "program": "dft", "energy_above_hull_meV_per_atom": 39, "magnetic_order": "none"}, "notes_on_the_results": {"notes": ["The free electrons' plasma energy is 2.02 eV (1.9 across c and 2.3 along c). The plasmon is given for light polarised along c, where the crystal conducts best. That polarisation's ε₁ first rises through zero at 0.57 eV, but with an ε₂ of 45 that is too damped to count as a plasmon. The lowest zero that is sharp, or has little loss, is the plasmon at 19.69 eV.", "Up to 8 eV, the mean ε₂ of the transitions between bands has a local peak of 33 at 1.5 eV. For light polarised along c, the ε₂ of the transitions between bands is already over 1 at 0.3 eV, the lowest energy that is looked at, so no onset is given. A clear window, in which it stays under 1 just above the plasmon, is looked for only where the plasmon lies under 5 eV.", "At 633 nm, depending on the polarisation, it reflects 55% across c and 49% along c, a contrast of 6 points.", "The absorption of a small sphere of it in water has no strong, clear peak between 0.5 and 5 eV, but rises to 55 μm² per μm³ by 5 eV. The sphere's plasmon needs ε₁ near −3.5 and a small ε₂.", "From 2.42 eV to 2.88 eV, ε₁ is negative for one polarisation and positive for another, and that is the widest of several such stretches. But to count as hyperbolic it has to be larger in size than ε₂ in both, and no such range is 0.05 eV wide. Within that stretch it comes nearest at 2.56 eV, where ε is −3.0 + 24i across c and 7.7 + 20i along c.", "The remaining notes are on the crystal's structure and ground state.", "The crystal's relaxation moved far from the starting structure."]}, "run_times": {"this_property": ["r²SCAN single point with independent-particle optics (8 atoms, 512 k-points, 122 bands, k·p interpolation between the k-points): 97 s on 4 vCPUs (AMD EPYC)."]}}